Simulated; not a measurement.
{"formula": "GeSe", "space_group": "Pnma", "property": "a dopant's or impurity's charge states, levels and formation energy", "of": {"defect": "Cl on Se's site"}, "series": ["Guests on Se's site in GeSe (Pnma)", "Cl on Se's site in different crystals"], "results": {"r²SCAN+rVV10": {"method": {"name": "r²SCAN+rVV10 supercell at one k-point, searched from several starting structures in PBEsol, corrected for its size, and set against HSE06's band edges, with the energies of the states that are stable or nearly so from a larger supercell of 96 atoms at four k-points", "program": "VASP 6.6.1 for the supercells and the alignment of the band edges, and our DFT code for the host's permittivities, gap in HSE06 and competing phases, with our own scripts for the search, the relaxations and the size correction", "known_error": "As it's run here, 16 levels of single donors were 0.12 eV from measured ones on average, or 39% of their mean depth. It gave no value for 4 more, which may be the harder ones. The tests of the method as it's run here weren't blind: the calculation, and our rules for which values count, were refined after results on those cases had been seen, though nothing was fitted to them. With earlier builds and no larger supercell, a blind test missed our pass mark on 20 donors, whose depths were 0.15 eV from measured ones on average (75% of the mean depth). Formation energies were checked only for 8 interstitial 3d metals in Si, and were 0.43 eV (16%) from measured ones on average, and mostly too low.", "formation_energies": "They are VASP's, all lowered by 0.01 eV, which is our DFT code's difference from it on single points at a charge of +1, each with its own elements. That is because VASP's PAW files here are lighter."}, "values": {"host_band_gap_in_HSE06_eV": 1.36, "stable_charges": [1, -1], "transition_levels": [{"charges": "+1/-1", "above_valence_band_eV": 1.21, "below_conduction_band_eV": 0.15}], "formation_energy_with_fermi_level_at_valence_band_top_eV": {"+1": 0.17, "-1": 2.59}, "formation_energy_with_fermi_level_in_mid_gap_eV": 0.85, "growth_for_these_energies": {"favours_the_defect": "most", "chemical_potentials_from_elements_at_0_K_eV": {"Cl": -1.44, "Se": -0.45}, "in_equilibrium_with": ["the phases into which the crystal would decompose, in its place", "elemental Ge", "solid GeSe₂ from the Materials Project", "solid GeCl₄ from the Materials Project"]}}, "bader_charges": {"method": "Bader's partition of r²SCAN+rVV10's density in our DFT code, on VASP's structures and spins, in units of e. They are usually much smaller than formal charges.", "by_the_cell's_charge": {"+1": {"guest": -0.61, "atom_that_it_replaces": -0.69, "nearest_neighbours": [{"element": "Ge", "count": 2, "mean_charge": 0.81, "in_the_perfect_crystal": 0.69}]}, "−1": {"guest": -0.66, "atom_that_it_replaces": -0.69, "nearest_neighbours": [{"element": "Ge", "count": 1, "mean_charge": 0.78, "in_the_perfect_crystal": 0.69}]}}}, "second_code": {"method": "Our DFT code repeated the stable states in r²SCAN+rVV10 as single points on VASP's structures and spins, with its own PAW files and its own energies of the elements. It then searched each for a lower electronic state, with the spin free and the atoms held. The structures, the band edges, any change in a larger supercell and any hydrogen-like estimate are taken from the first calculation, so those aren't checked.", "levels_above_valence_band": {"(+1/−1)": {"VASP_eV": 1.21, "dft_eV": 1.22, "difference_as_percent_of_the_gap": 1.0}}, "formation_energy_from_the_elements_in_mid_gap": {"VASP_eV": -0.14, "dft_eV": -0.15, "difference_as_percent": -6.6}, "search_by_charge": {"+1": "It found no state more than 0.05 eV lower.", "−1": "It found no state more than 0.05 eV lower."}}}, "HSE06": {"method": {"name": "HSE06 supercell at one k-point, with the atoms relaxed from where r²SCAN+rVV10 left them after a search in PBEsol, and corrected for its size, with r²SCAN+rVV10's changes of energy in a larger supercell of 96 atoms at four k-points", "program": "Our DFT code, after the semilocal runs in VASP 6.6.1, with our own scripts for the search, the relaxations and the size correction", "known_error": "As it's run here, 19 levels of single donors were 0.10 eV from measured ones on average, or 32% of their mean depth. It gave no value for 1 more, which may be the harder ones. The tests of the method as it's run here weren't blind: the calculation, and our rules for which values count, were refined after results on those cases had been seen, though nothing was fitted to them. With an earlier build of VASP, no larger supercell and the atoms held, a blind test missed our pass mark on 20 donors, whose depths were 0.13 eV from measured ones on average (59% of the mean depth)."}, "values": {"host_band_gap_eV": 1.37, "stable_charges": [1, -1], "further_charges_may_be_stable": true, "transition_levels": [{"charges": "+1/-1", "above_valence_band_eV": 1.28, "below_conduction_band_eV": 0.09}]}}, "DD-RSH-CAM": {"method": {"name": "DD-RSH-CAM supercell at one k-point, with the atoms relaxed from where r²SCAN+rVV10 left them after a search in PBEsol, and corrected for its size, with r²SCAN+rVV10's changes of energy in a larger supercell of 96 atoms at four k-points", "program": "Our DFT code, after the semilocal runs in VASP 6.6.1, with our own scripts for the search, the relaxations and the size correction", "known_error": "As it's run here, 20 levels of single donors were 0.15 eV from measured ones on average, or 50% of their mean depth, and mostly too deep. The tests of the method as it's run here weren't blind: the calculation, and our rules for which values count, were refined after results on those cases had been seen, though nothing was fitted to them. With an earlier build of VASP, no larger supercell and the atoms held, a blind test missed our pass mark on 17 donors, whose depths were 0.19 eV from measured ones on average (79% of the mean depth)."}, "values": {"host_band_gap_eV": 1.31, "stable_charges": [1, -1], "further_charges_may_be_stable": true, "transition_levels": [{"charges": "+1/-1", "above_valence_band_eV": 1.24, "below_conduction_band_eV": 0.06}]}}}, "formation_energy_from_the_elements_in_mid_gap": {"about": "The guest comes from its element at 0 K, and any atom that it replaces returns to its own, so no compound limits their chemical potentials. The Fermi level is in the middle of HSE06's gap, and each method has its own lowest charge there. The elements have r²SCAN's structures and magnetic orders in each method, but for weak moments and moves worth under 0.05 eV, and any change that r²SCAN found in a larger supercell is added in each. Unless it's noted otherwise, the r²SCAN and rev-vdW-DF2 values are VASP's, shifted by our DFT code's difference from it on single points in r²SCAN. The HSE06 value comes from the same code and supercells as its levels, with no dispersion forces. The rev-vdW-DF2 value comes from single points in VASP on r²SCAN's structures and spins, at each charge within 0.5 eV of the lowest in r²SCAN. HSE06's and rev-vdW-DF2's formation energies haven't been checked against measurements.", "r²SCAN+rVV10": {"program": "VASP, shifted towards our DFT code", "charge": 1, "energy_eV": -0.15}, "HSE06": {"program": "our DFT code", "charge": 1, "energy_eV": 0.02, "by_charge_with_fermi_level_at_valence_band_top_eV": {"+1": -0.66, "−1": 1.89}}, "rev-vdW-DF2": {"program": "VASP, shifted towards our DFT code", "charge": 1, "energy_eV": -0.34}, "agreement": {"on_the_sign": "too near zero to tell", "spread_eV": 0.36, "spread_as_percent_of_the_mean_size": 212}}, "explaining_quantities": {"about": "These are for the first supercell, and the charges that came out stable, except those whose energy is only an estimate. Each functional relaxes from the last one's structure, and stops once it's predicted to gain under 8 meV more (16 in r²SCAN, after its first step), so distances may be a few hundredths of an Å off its own minimum, or still the last one's. One k-point can split bonds that should be equal, by as much as 6% for a soft centre in a narrow gap, and so a splitting of that size doesn't show a real distortion. A guest's move off its site may be false too. Orbitals are Kohn–Sham ones at the supercell's one k-point, which misses the band edges, and count from that functional's own valence-band top with no correction for the cell's charge, so they aren't transition levels. The nearest atoms needn't all be bonded.", "host_band_edges_on_r²SCAN+rVV10's_structure_with_the_mean_potentials_aligned": {"r²SCAN+rVV10": {"valence_band_top_eV": 0.0, "conduction_band_bottom_eV": 1.02}, "HSE06": {"valence_band_top_eV": -0.15, "conduction_band_bottom_eV": 1.21}}, "host_static_permittivity_in_r²SCAN_principal_values": [16.9, 17.6, 22.3], "r²SCAN+rVV10": {"moments_and_shares": "within VASP's atomic spheres", "nearest_atoms_of_the_replaced_atom_Å": {"Ge": [2.54, 2.55, 2.56]}, "by_charge": {"+1": {"nearest_atoms_Å": {"Ge": [2.57, 3.32]}, "guest_off_its_site_Å": 0.23, "largest_move_of_a_host_atom_Å": 0.81, "the_cell's_moment_μB": 0, "highest_filled_orbital": {"eV": -0.21, "percent_on_the_guest": 1}, "lowest_empty_orbital": {"eV": 1.29, "percent_on_the_guest": 3}}, "-1": {"nearest_atoms_Å": {"Ge": [3.13, 3.14]}, "guest_off_its_site_Å": 0.19, "largest_move_of_a_host_atom_Å": 0.77, "the_cell's_moment_μB": 0, "highest_filled_orbital": {"eV": 0.53, "percent_on_the_guest": 2}, "lowest_empty_orbital": {"eV": 1.35, "percent_on_the_guest": 0}}}}, "HSE06": {"moments_and_shares": "Hirshfeld's and Voronoi's, in our DFT code", "nearest_atoms_of_the_replaced_atom_Å": {"Ge": [2.53, 2.55, 2.56]}, "by_charge": {"+1": {"nearest_atoms_Å": {"Ge": [2.56, 3.33]}, "guest_off_its_site_Å": 0.23, "largest_move_of_a_host_atom_Å": 0.8, "the_cell's_moment_μB": 0, "highest_filled_orbital": {"eV": -0.22, "percent_on_the_guest": 1}, "lowest_empty_orbital": {"eV": 1.65, "percent_on_the_guest": 3}}, "-1": {"nearest_atoms_Å": {"Ge": [3.12, 3.13]}, "guest_off_its_site_Å": 0.2, "largest_move_of_a_host_atom_Å": 0.76, "the_cell's_moment_μB": 0, "highest_filled_orbital": {"eV": 0.57, "percent_on_the_guest": 2}, "lowest_empty_orbital": {"eV": 1.74, "percent_on_the_guest": 1}}}}, "DD-RSH-CAM": {"moments_and_shares": "Hirshfeld's and Voronoi's, in our DFT code", "nearest_atoms_of_the_replaced_atom_Å": {"Ge": [2.54, 2.55, 2.56]}, "by_charge": {"+1": {"nearest_atoms_Å": {"Ge": [2.56, 3.34]}, "guest_off_its_site_Å": 0.24, "largest_move_of_a_host_atom_Å": 0.8, "the_cell's_moment_μB": 0, "highest_filled_orbital": {"eV": -0.2, "percent_on_the_guest": 1}, "lowest_empty_orbital": {"eV": 1.6, "percent_on_the_guest": 3}}, "-1": {"nearest_atoms_Å": {"Ge": [3.12, 3.14]}, "guest_off_its_site_Å": 0.2, "largest_move_of_a_host_atom_Å": 0.76, "the_cell's_moment_μB": 0, "highest_filled_orbital": {"eV": 0.55, "percent_on_the_guest": 2}, "lowest_empty_orbital": {"eV": 1.69, "percent_on_the_guest": 1}}}}}, "structure": {"host": {"relaxed_in": "r²SCAN+rVV10", "relaxed_by": "our DFT code", "cell": {"a": 10.967, "b": 3.797, "c": 4.549}, "sites": [["Ge", "4c", 0.1245, 0.25, 0.1161], ["Se", "4c", 0.3517, 0.25, 0.9891]], "starting_structure": "a measured one from the Crystallography Open Database"}, "defect_in_r²SCAN+rVV10": {"supercell_vectors_Å": [[0.0, -3.797, -9.098], [0.0, -11.391, 0.0], [-10.967, 0.0, -4.549]], "the_16_nearest_atoms_from_the_guest_by_charge_Å": {"+1": [["Ge", 0.33, -1.91, -1.57], ["Ge", 0.36, 1.98, -1.6], ["Ge", -3.1, -0.03, 1.19], ["Se", -2.13, -1.87, -2.07], ["Se", -2.12, 1.87, -2.1], ["Ge", 0.42, -1.83, 3.11], ["Ge", 0.43, 1.87, 3.1], ["Ge", 3.06, -0.11, 1.99], ["Se", 0.02, -3.74, 0.19], ["Se", 0.07, 3.77, 0.17], ["Se", -2.07, 1.9, 2.53], ["Se", -2.1, -1.94, 2.56], ["Se", 3.38, 1.79, 0.32], ["Ge", 3.1, -0.11, -2.49], ["Se", 3.44, -2.0, 0.32], ["Se", 0.1, -0.01, -4.34]], "-1": [["Ge", 0.5, 1.79, -1.5], ["Ge", 0.33, 1.89, 2.48], ["Ge", -3.01, -0.11, 0.9], ["Ge", 0.43, -1.96, 2.72], ["Ge", 0.61, -2.66, -2.11], ["Se", -1.93, 1.75, -2.3], ["Ge", 3.16, -0.23, 1.75], ["Se", -2.19, 1.87, 2.28], ["Se", 0.15, 3.67, 0.11], ["Se", -1.86, -2.11, -2.39], ["Se", -2.11, -2.06, 2.26], ["Se", 0.19, -3.82, 0.2], ["Se", 3.49, 1.7, 0.08], ["Ge", 2.94, -0.25, -2.74], ["Se", 3.57, -2.14, 0.08], ["Se", 0.03, -0.02, 4.27]]}}}, "notes": {"on all the methods": ["Charges from +1 to −1 were calculated, in a supercell of 48 atoms whose images lie 9.9 Å apart. There, at one mean-value k-point, away from Γ, VASP relaxed 45 defect structures with PBEsol, and then, with r²SCAN+rVV10, the best at each charge that the defect held. A relaxation stops, often at its first step in the second functional, once it is predicted to gain under 4 meV more in the first or 8 meV in the second (16 after its first step), and that gain is counted. One that runs out of steps may have up to 50 meV left. The size correction (after Kumagai and Oba) uses a static permittivity of 17 to 22 by axis. Of the structures in PBEsol, 28 began from random distortions, at charges of +1, 0 and −1, and three of these came to no usable end. Where PBEsol left other forms near the best there, the lowest few were relaxed in r²SCAN+rVV10 too. Last, two in PBEsol began from the best structure of a nearby charge. That stage, with its finds carried to nearby charges, lowered the first supercell's own state by 0.06 eV at 0. Since the first supercell's size can decide between close structures, two more of them, at a charge of −1, were relaxed in r²SCAN+rVV10 in a larger one too. No clearly lower state came of that.", "Only the nearest neighbours are listed, so longer bonds may be left out.", "Every value leaves out spin–orbit coupling, which in r²SCAN+rVV10 narrows the host's gap by 0.02 eV (2%).", "The host was relaxed with its symmetry kept. On a coarser k-mesh that both codes took, VASP's gap with the supercell's PAW files differs from our DFT code's in HSE06 by −0.004 eV (−0.3%), and in DD-RSH-CAM by +0.037 eV (+2.8%).", "DD-RSH-CAM's share of exact exchange comes from the electronic permittivity in r²SCAN, and wasn't made self-consistent. Fitted to the screening in the random-phase approximation on r²SCAN's bands, its inverse range is 1.23 Å⁻¹.", "The search can still miss a lower structure. In 91 settled defects of a random sample, twelve further random starting structures at each charge that they held lowered the least energy at some Fermi level by over 0.1 eV in 11, in r²SCAN's first supercell. The median of those falls was 0.4 eV (17% of the gap), and the largest 1.9 eV. Counting unstable charges too, 27 of 424 states fell by over 0.1 eV. This record's values include no such further random structures.", "At a charge of 0, the stage with random starts replaced the search's earlier state, for a gain of under 0.5 eV. That earlier state didn't go on to any larger supercell or hybrid, where it could be the lower. ", "To scale any error here, 0.1 eV is 7.4% of this crystal's gap in HSE06. The tests and other runs of ours that the methods' notes cite mostly used earlier builds of the programs."], "on r²SCAN+rVV10": ["Aligned by the mean electrostatic potential, HSE06's valence-band top lies 0.15 eV below r²SCAN+rVV10's, and its conduction-band bottom 0.19 eV above r²SCAN+rVV10's, whose gap is 1.02 eV with the supercell's settings. Unless it is said below, a deep level stays put while those edges move, so its depth changes by that edge's shift.", "With r²SCAN+rVV10, VASP also relaxed the states that are stable or nearly so in a larger supercell, of 96 atoms whose images lie 14.2 Å apart, and corrected them likewise. That changed their energies by +0.07 eV at +1, +0.15 eV at 0 and +0.17 eV at −1. In that cell they and the perfect crystal were last relaxed with four k-points in place of one, which by itself changed their energies by up to 0.01 eV, except that a state with a trapped or a widely spread carrier kept one, and takes that change from a state without it. The results include those changes, while the structures are the first cell's. Any other charge takes the change of the nearest one that was repeated. Counting from the valence-band top, the first cell alone gave (+1/−1) at 1.16 eV.", "The level (+1/−1) takes more than one electron at once (negative U), and there the charge 0 lies 0.14 eV higher by a hydrogen-like estimate.", "At a charge of +1, it has 2 Ge at 2.50 to 2.57 Å, where Se had 3 Ge at 2.56 Å (of which 1 Ge is now 3.32 Å away), and one Ge atom has moved 0.8 Å away from the defect's site.", "These energies put the crystal 12 meV per atom above its competing phases of other formulas, which is within the functional's error, so it is taken as level with them, which narrows the chemical potentials' range or fixes them.", "Cl₂ is taken as no richer than at 1000 K and 1 bar, and all else is at 0 K.", "The chemical potentials rest on energies at 0 K in r²SCAN+rVV10, by our DFT code, of the elements, the host and any competing phases, each relaxed within its symmetry and searched for lower magnetic states in small cells. Those phases were picked from lists of known and predicted crystals by earlier calculations and learned potentials' estimates, so one may have been missed. Unmeasured cells that seem to be only the host with a little of the guest weren't counted.", "The potentials depend on a compound that is made of molecules, and is counted as a solid at 0 K. If it's a gas in a real growth, the defect's cost could differ by an eV or more."], "on HSE06": ["Our DFT code then relaxed the perfect cell and three of the defect's structures in HSE06, on the same lattice but without dispersion forces. The perfect cell's atoms moved by up to 0.01 Å, which gained 0.01 eV, and the defect's structures were given the same moves beforehand. The valence-band top and the gap of 1.37 eV are HSE06's by our DFT code for the crystal's own cell, whose atoms were relaxed likewise, but on a k-mesh and with its symmetry kept. That widened the gap by 0.01 eV.", "At each structure's end our DFT code searched for a lower electronic state, with the net spin free. The atoms were held in that search, so it can miss a state that is lower only once they have moved. For the states that count it found none more than 0.03 eV lower.", "With r²SCAN+rVV10, VASP also relaxed the states that are stable or nearly so in a larger supercell, of 96 atoms whose images lie 14.2 Å apart, and corrected them likewise. That changed their energies by +0.07 eV at +1, +0.15 eV at 0 and +0.17 eV at −1. In that cell they and the perfect crystal were last relaxed with four k-points in place of one, which by itself changed their energies by up to 0.01 eV, except that a state with a trapped or a widely spread carrier kept one, and takes that change from a state without it. HSE06 wasn't run in that cell, and its energies at those charges are given the same changes. Any other charge takes the change of the nearest one that was repeated.", "As the Fermi level rises through the gap, the defect's charge goes from +1 to −1. (+1/−1) lies 1.28 eV above the valence-band top and 0.09 eV below the conduction-band bottom. It takes more than one electron at once, but there the charge 0 lies 0.08 eV higher by a hydrogen-like estimate, so near that a negative U isn't shown.", "Counting from the valence-band top, the study from r²SCAN+rVV10's energies, in HSE06's gap of 1.36 eV on r²SCAN's structure, has (+1/−1) at 1.21 eV.", "The defect's own relaxation in HSE06 gained 0.03 eV at +1, 0.02 eV at 0 and 0.02 eV at −1.", "The level (+1/−1) lies so near the conduction-band bottom that the charge −1 may not be stable."], "on DD-RSH-CAM": ["Our DFT code then relaxed the perfect cell and three of the defect's structures in DD-RSH-CAM, on the same lattice but without dispersion forces. The perfect cell's atoms moved by up to 0.01 Å, which gained 0.01 eV, and the defect's structures were given the same moves beforehand. The valence-band top and the gap of 1.31 eV are DD-RSH-CAM's by our DFT code for the crystal's own cell, whose atoms were relaxed likewise, but on a k-mesh and with its symmetry kept. That hardly changed the gap. DD-RSH-CAM's share of exact exchange falls from 100% at short range to 8% at long range, which is the inverse of the crystal's electronic permittivity, and is half way between at 0.4 Å.", "At each structure's end our DFT code searched for a lower electronic state, with the net spin free. The atoms were held in that search, so it can miss a state that is lower only once they have moved. For the states that count it found none more than 0.03 eV lower.", "With r²SCAN+rVV10, VASP also relaxed the states that are stable or nearly so in a larger supercell, of 96 atoms whose images lie 14.2 Å apart, and corrected them likewise. That changed their energies by +0.07 eV at +1, +0.15 eV at 0 and +0.17 eV at −1. In that cell they and the perfect crystal were last relaxed with four k-points in place of one, which by itself changed their energies by up to 0.01 eV, except that a state with a trapped or a widely spread carrier kept one, and takes that change from a state without it. DD-RSH-CAM wasn't run in that cell, and its energies at those charges are given the same changes. Any other charge takes the change of the nearest one that was repeated.", "As the Fermi level rises through the gap, the defect's charge goes from +1 to −1. (+1/−1) lies 1.24 eV above the valence-band top and 0.06 eV below the conduction-band bottom. It takes more than one electron at once, but there the charge 0 lies 0.05 eV higher by a hydrogen-like estimate, so near that a negative U isn't shown.", "Counting from the valence-band top, the study from r²SCAN+rVV10's energies, in HSE06's gap of 1.4 eV, has (+1/−1) at 1.21 eV. That puts (+1/−1) 0.15 eV below HSE06's conduction-band bottom.", "The defect's own relaxation in DD-RSH-CAM gained 0.03 eV at +1, 0.02 eV at 0 and 0.02 eV at −1.", "The level (+1/−1) lies so near the conduction-band bottom that the charge −1 may not be stable."]}, "run_times": ["HSE06 single point, with a search for lower states, in our DFT code (48 atoms): 319 s on 8 vCPUs (Intel Xeon).", "HSE06 relaxation, with a search for lower states, in our DFT code, 4 runs (48 atoms): 201 to 702 s each on 8 vCPUs (AMD EPYC, Intel Xeon).", "HSE06 band edges of the host in our DFT code, 2 runs (8 atoms): 18 to 19 s each on 16 vCPUs (AMD EPYC).", "HSE06 relaxation of the host's own cell in our DFT code (8 atoms): 38 s on 8 vCPUs (Intel Xeon).", "DD-RSH-CAM single point, with a search for lower states, in our DFT code (48 atoms): 641 s on 8 vCPUs (Intel Xeon).", "DD-RSH-CAM relaxation, with a search for lower states, in our DFT code, 4 runs (48 atoms): 440 to 788 s each on 8 vCPUs (AMD EPYC, Intel Xeon).", "DD-RSH-CAM band edges of the host in our DFT code, 2 runs (8 atoms): 24 to 34 s each on 16 vCPUs (AMD EPYC).", "DD-RSH-CAM relaxation of the host's own cell in our DFT code (8 atoms): 96 s on 8 vCPUs (Intel Xeon).", "HSE06 single point of a reference in our DFT code, 2 runs (2 to 3 atoms): 5 to 19 s each on 8 vCPUs (AMD EPYC).", "r²SCAN+rVV10 single point, with a search for lower states, in our DFT code, 3 runs (48 atoms): 36 to 103 s each on 8 vCPUs (AMD EPYC, Intel Xeon).", "r²SCAN+rVV10 single point of a reference in our DFT code, 2 runs (2 to 3 atoms): 3 to 4 s each on 8 vCPUs (AMD EPYC)."]}